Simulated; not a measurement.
{"formula": "DyPt2Si2", "space_group": "I4/mmm", "property": "orbital make-up of the electronic states", "method": {"name": "r²SCAN, with Löwdin's projections of the states", "program": "our DFT code", "known_error": "In our tests on 61 crystals, our DFT code and VASP agreed within 0.05 eV on a centre and 1 point on a share nine times in ten, but another choice of orbitals often changes a share by 10 to 60% of itself, and typically moves a centre by 0.1 eV, or by 0.3 for an early metal's d and 0.7 for a metal's p."}, "notes": ["Our DFT code projects the states on free atoms' orbitals, made orthogonal by Löwdin's method, and our own script averages over energy, so counts and shares are approximate.", "A shell's centre is the mean energy of the middle 80% of its filled states, over all its element's atoms, and its marks are the means around their 10% and 90% points. Its count includes its share of the bonds, so a formally empty shell has one too.", "Energies are from the Fermi level, and states are counted down to −12 eV, or −17 for Dy 5d and Si 3p. A shell may have gaps between its marks, so its centre is a mean and needn't be a level. Weight in a distant band can pull a mark far out, and the centre too.", "Densities of states are of both spins, and are converged to about 5%, except beside narrow peaks and in dips. Those at the Fermi level are averaged over about 0.1 eV, so beside a steep edge they take in its tail.", "The rest of the states lies in shells that aren't named, such as most elements' outer s, or in no orbital, as between the atoms. Most metals' empty p shells aren't projected on, so their neighbours' counts and shares take in part of that weight.", "The d shell of Dy is wide enough to take in part of the neighbours' states, so its weight in the filled states and at the Fermi level can be too high.", "These states are calculated without spin–orbit coupling, which would split Pt 5d.", "The remaining notes are on the crystal's structure and ground state.", "Dy is calculated as trivalent, with its 4f electrons held in the core, so their moment and levels are left out. Its PAW file is pslibrary's, regenerated with an added f projector that was set by agreement with VASP.", "The ground state's values with spin–orbit coupling are our DFT code's without it, plus the changes that VASP finds in r²SCAN, since our DFT code can't add it with our PAW files that hold 4f electrons in the core."], "caution": "The crystal's structure or ground state is in some doubt; see the notes after the results.", "values": {"filled_shells": {"Dy 5d": {"electrons_per_atom": 2.2, "centre_eV": -3.09, "lower_mark_eV": -8.5, "upper_mark_eV": -0.3}, "Pt 5d": {"electrons_per_atom": 9.0, "centre_eV": -4.38, "lower_mark_eV": -6.6, "upper_mark_eV": -1.9}, "Si 3p": {"electrons_per_atom": 2.9, "centre_eV": -4.5, "lower_mark_eV": -7.8, "upper_mark_eV": -0.9}}, "states_at_the_fermi_level_per_eV_per_atom": 0.52, "mean_states_per_eV_per_atom_in_ranges_from_the_fermi_level": {"−1.5 to 0 eV": 0.46, "−0.3 to 0 eV": 0.63, "0 to 0.3 eV": 0.42, "0 to 1.5 eV": 0.31}, "shares_at_the_fermi_level_percent": {"Pt 5d": 38, "Si 3p": 25, "Dy 5d": 24, "the rest": 13}, "states_at_the_fermi_level_per_eV_per_atom_of_its_element": {"Dy 5d": 0.62, "Pt 5d": 0.5, "Si 3p": 0.33}}, "structure": {"cell": {"a": 4.163, "c": 9.819}, "sites": [["Dy", "2a", 0, 0, 0], ["Pt", "4d", 0, 0.5, 0.25], ["Si", "4e", 0, 0, 0.3818]], "relaxed_in": "r²SCAN", "starting_structure": "a calculated one from the Materials Project"}, "ground_state": {"method": "r²SCAN", "program": "our DFT code", "energy_above_hull_meV_per_atom": 72, "magnetic_order_without_4f_moments": "none"}, "notes_on_the_results": {"notes": ["Within 1.5 eV of the Fermi level the density of states, per eV and atom and averaged over about 0.1 eV, is highest (0.65) at −0.20 eV. It stays above half of that from −0.97 to +0.42 eV. Within 1.5 eV of the Fermi level it is lowest (0.19) at the upper end of that range.", "The remaining notes are on the crystal's structure and ground state.", "The crystal lies 72 meV per atom above another structure of this formula, one from the Materials Project in space group P4/nmm."]}, "run_times": {"this_property": ["Our DFT code, r²SCAN single point with density of states (5 atoms, 9×9×9 k-mesh, 17×17×17 k-mesh for the density of states): 32 s on 4 vCPUs (AMD EPYC)."]}}